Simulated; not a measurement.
{"conductor": "Al3Zr (D023)", "space_group": "I4/mmm (139)", "shape": "a free-standing (101) film with both faces ending in Al that, as cut, lies 0.49 Å above the next layer, of Al", "atoms_in_the_bare_cut's_repeat": "Al7Zr2", "nominal_thickness_nm_at_r²SCAN's_lattice": 0.44, "series": ["The (101) films of Al3Zr (D023) with both faces ending in Al that, as cut, lies 0.49 Å above the next layer, of Al"], "about": "The ballistic conductance counts the channels that are open along the current, with the atoms at rest. It's the most that this perfect periodic structure could pass, with ideal contacts, and isn't a resistivity: a real line conducts far less once it's longer than a mean free path, and roughness can scatter its surface's states most.", "method": "Plane-wave PAW DFT in VASP, in r²SCAN, PBEsol, RPBE and PBEsol+SOC, at 450 eV, with the datasets Al and Zr_sv, about 15 Å of vacuum and no dipole correction. The structure is r²SCAN's, and in PBEsol and RPBE it's scaled evenly to that method's own bulk volume, without being relaxed again. PBEsol+SOC adds spin–orbit coupling to PBEsol's converged potential, without further self-consistency. The self-consistent run, which gives the work function, has a Gaussian smearing of 0.06 eV, and k-points that span 60 Å or more. In its fixed potential we took the bands and their slopes at 648 k-points in r²SCAN, on a mesh that is 3 times as fine near the Fermi level. Our own script then continued each level linearly across its cell of that mesh, found the chemical potential at 300 K, and averaged the number of open channels over the electrons' energies. The bulk's values are calculated likewise, along the same direction. The nominal thickness is that of a layer that holds the conductor's atoms at the bulk's mean volume for an atom. The excess energy is at 0 K, over as much of the bulk crystal as its atoms make, with the rest as Al metal. That is a lower bound, as the conductor may form a richer compound before it can stand beside that element. 1 fΩ m² is 10⁻¹⁵ Ω m², and one quantum is 77.5 µS.", "structure_found_by": "It's a flat cut through the crystal. It keeps r²SCAN's bulk lattice along its plane, in the shortest repeat. PBEsol relaxed all its atoms, both as cut and from a shaken start with no symmetry. The shaken one ended no lower, to within 5 meV, so r²SCAN then relaxed the other. Longer repeats and other packings weren't searched, so it needn't be the lowest form, and a real film might reconstruct or break up. r²SCAN's relaxation has 0.1 eV of smearing, and k-points that span 40 Å or more. With those it also tried a start with parallel moments and one with mixed signs. The cell is 0.008 eV lower with moments, so it was relaxed again with them, and the other methods start from those. Each method's final run also started from larger moments, whose state is taken, with no further relaxation, if it's over 3 meV lower. Another magnetic order may be lower still.", "tests": "Our sums gave free electrons' exact conductance within 1% in one, two and three dimensions, but they can miscount at a node or a small gap, usually upwards, unless the mesh there is very fine. Several metals' bulk conductances are within about 1% of those that a second code, our DFT code, gave by another method, and CoSi's and CuAl2's within 3%. A finer mesh moved most tested bulks' by at most about 1%. In seven films, of Cu, Ru, Mo, NiAl, MoP, CoSi and NbAs, a cutoff of 600 eV, 5 Å more vacuum, denser k-points or a finer mesh for the bands moved r²SCAN's conductance by at most 1.1%, its excess energy by 0.4% and its work function by 0.03 eV (0.7%). ", "lab_check": "The conductance hasn't been checked against measurements. The work functions missed our check, on 24 clean faces of ten elements, in films of 1.5 nm or more, against Derry, Kern and Worth's recommended values (as arXiv:1902.07811 quotes them). On average r²SCAN's were 0.28 eV (5.9%) off, PBEsol's 0.20 eV (4.2%) and RPBE's 0.41 eV (8.7%), mostly too low, where our mark was 5%. Their changes between faces were 38 to 43% off, against a mark of 35%, though about 89% had the right sign.", "doubts": ["Some of these results are doubtful; see the notes after them."], "results": {"r²SCAN": {"ballistic_conductance_along": {"[010]": {"in_quanta_of_2e2_over_h_per_nm_of_width": 2.97, "per_area_of_the_cross_section_per_fOhm_m2": 0.526, "the_bulk's_per_fOhm_m2": 0.435, "over_the_bulk's": 1.21, "quanta_with_the_chemical_potential_shifted_by_eV": {"-0.2": 3.45, "-0.1": 3.3, "+0.1": 3.46, "+0.2": 4.01}, "percent_in_the_up_spin": 54, "conductivity_over_the_bulk's_if_all_states_had_one_lifetime": 0.612}, "[1-1-1]": {"in_quanta_of_2e2_over_h_per_nm_of_width": 2.87, "per_area_of_the_cross_section_per_fOhm_m2": 0.507, "the_bulk's_per_fOhm_m2": 0.313, "over_the_bulk's": 1.62, "quanta_with_the_chemical_potential_shifted_by_eV": {"-0.2": 2.91, "-0.1": 3.06, "+0.1": 3.06, "+0.2": 2.87}, "percent_in_the_up_spin": 45, "conductivity_over_the_bulk's_if_all_states_had_one_lifetime": 1.01}}, "density_of_states_at_the_chemical_potential_per_eV_and_atom_of_the_conductor": 0.614, "the_bulk's_density_of_states": 0.238, "work_function_eV": 4.38, "excess_energy_eV_per_atom": 0.88, "excess_energy_per_nominal_surface_J_m2": 1.8, "moments_in_the_atoms'_spheres_muB": {"least": 0.0, "most": 0.12, "sum": 0.3}}, "PBEsol": {"lengths_scaled_by": 0.9977, "ballistic_conductance_along": {"[010]": {"in_quanta_of_2e2_over_h_per_nm_of_width": 3.33, "per_area_of_the_cross_section_per_fOhm_m2": 0.59, "the_bulk's_per_fOhm_m2": 0.442, "over_the_bulk's": 1.34, "quanta_with_the_chemical_potential_shifted_by_eV": {"-0.2": 3.49, "-0.1": 3.07, "+0.1": 3.76, "+0.2": 4.45}, "conductivity_over_the_bulk's_if_all_states_had_one_lifetime": 0.51}, "[1-1-1]": {"in_quanta_of_2e2_over_h_per_nm_of_width": 3.21, "per_area_of_the_cross_section_per_fOhm_m2": 0.569, "the_bulk's_per_fOhm_m2": 0.315, "over_the_bulk's": 1.81, "quanta_with_the_chemical_potential_shifted_by_eV": {"-0.2": 2.77, "-0.1": 3.1, "+0.1": 2.77, "+0.2": 2.94}, "conductivity_over_the_bulk's_if_all_states_had_one_lifetime": 0.801}}, "density_of_states_at_the_chemical_potential_per_eV_and_atom_of_the_conductor": 1.06, "the_bulk's_density_of_states": 0.256, "work_function_eV": 4.37, "excess_energy_eV_per_atom": 0.912, "excess_energy_per_nominal_surface_J_m2": 1.87, "moments_in_the_atoms'_spheres_muB": "none"}, "RPBE": {"lengths_scaled_by": 1.0113, "ballistic_conductance_along": {"[010]": {"in_quanta_of_2e2_over_h_per_nm_of_width": 3.24, "per_area_of_the_cross_section_per_fOhm_m2": 0.566, "the_bulk's_per_fOhm_m2": 0.428, "over_the_bulk's": 1.32, "quanta_with_the_chemical_potential_shifted_by_eV": {"-0.2": 3.42, "-0.1": 3.1, "+0.1": 3.79, "+0.2": 4.4}, "conductivity_over_the_bulk's_if_all_states_had_one_lifetime": 0.524}, "[1-1-1]": {"in_quanta_of_2e2_over_h_per_nm_of_width": 3.1, "per_area_of_the_cross_section_per_fOhm_m2": 0.543, "the_bulk's_per_fOhm_m2": 0.305, "over_the_bulk's": 1.78, "quanta_with_the_chemical_potential_shifted_by_eV": {"-0.2": 2.75, "-0.1": 3.16, "+0.1": 2.75, "+0.2": 2.93}, "conductivity_over_the_bulk's_if_all_states_had_one_lifetime": 0.786}}, "density_of_states_at_the_chemical_potential_per_eV_and_atom_of_the_conductor": 1.11, "the_bulk's_density_of_states": 0.261, "work_function_eV": 4.21, "excess_energy_eV_per_atom": 0.783, "excess_energy_per_nominal_surface_J_m2": 1.56, "moments_in_the_atoms'_spheres_muB": "none"}, "PBEsol+SOC": {"lengths_scaled_by": 0.9977, "ballistic_conductance_along": {"[010]": {"in_quanta_of_2e2_over_h_per_nm_of_width": 3.3, "per_area_of_the_cross_section_per_fOhm_m2": 0.585, "the_bulk's_per_fOhm_m2": 0.441, "over_the_bulk's": 1.32, "quanta_with_the_chemical_potential_shifted_by_eV": {"-0.2": 3.48, "-0.1": 3.05, "+0.1": 3.7, "+0.2": 4.36}, "conductivity_over_the_bulk's_if_all_states_had_one_lifetime": 0.501}, "[1-1-1]": {"in_quanta_of_2e2_over_h_per_nm_of_width": 3.19, "per_area_of_the_cross_section_per_fOhm_m2": 0.565, "the_bulk's_per_fOhm_m2": 0.315, "over_the_bulk's": 1.8, "quanta_with_the_chemical_potential_shifted_by_eV": {"-0.2": 2.76, "-0.1": 3.08, "+0.1": 2.72, "+0.2": 2.9}, "conductivity_over_the_bulk's_if_all_states_had_one_lifetime": 0.787}}, "density_of_states_at_the_chemical_potential_per_eV_and_atom_of_the_conductor": 1.06, "the_bulk's_density_of_states": 0.256}}, "agreement_on_the_conductance_per_area": {"[010]": {"range_across_methods_as_percent_of_their_mean": 11, "it_is": "above the bulk's in every method"}, "[1-1-1]": {"range_across_methods_as_percent_of_their_mean": 11, "it_is": "above the bulk's in every method"}}, "inside_the_film": {"about": "In r²SCAN. The shares of the conductance along [010] weigh each state by its projections on the atoms' spheres, which favour d orbitals.", "layers": 9, "spacings_of_the_top_layers_in_the_bulk_and_here_A": [[0.489, 0.612], [0.485, 0.131], [0.511, 0.009]], "percent_of_the_conductance_by_layer_from_the_top": [["Al", 4.7], ["Al", 4.0], ["Al", 2.9], ["Zr", 37.1], ["Al", 2.8], ["Zr", 37.1], ["Al", 2.9], ["Al", 4.0], ["Al", 4.7]]}, "structure_in_r²SCAN": {"repeat_A": [[3.998, 0.0, 0.0], [1.999, 8.8363, 0.0]], "currents'_directions": {"[010]": [1.0, 0.0, 0.0], "[1-1-1]": [0.221, 0.975, 0.0]}, "atoms_A": [["Al", 3.998, 0.745, 7.742], ["Al", 1.999, 2.592, 8.354], ["Al", 3.998, 4.504, 8.484], ["Zr", 1.999, 6.768, 8.493], ["Al", 1.999, 0.0, 9.45], ["Zr", 3.998, 2.069, 10.407], ["Al", 1.999, 4.332, 10.416], ["Al", 3.998, 6.245, 10.546], ["Al", 0.0, -0.745, 11.158]], "their_moments_muB": [0.02, 0.0, 0.0, 0.11, 0.0, 0.11, 0.0, 0.0, 0.02]}, "notes_on_the_results": {"doubts": ["The density hadn't fully settled in the relaxation's last step, so the structure and the moments that are listed with it are less sure.", "It has moments in r²SCAN, unlike the bulk in these runs. r²SCAN tends to overestimate a metal's moments, so they may be too large or spurious.", "The methods differ by over half on the largest moment, which is part of their spread."]}, "run_times": ["r²SCAN relaxation of a bulk crystal, in VASP, 4 runs (1 to 8 atoms): 12 to 1,015 s each on 16 vCPUs (AMD EPYC, Intel Xeon).", "r²SCAN bands of a bulk crystal, in VASP (8 atoms): 2,958 s on 32 vCPUs (AMD EPYC).", "PBEsol relaxation of a bulk crystal, in VASP, 4 runs (1 to 8 atoms): 6 to 493 s each on 16 vCPUs (AMD EPYC).", "PBEsol bands of a bulk crystal, in VASP (8 atoms): 1,042 s on 32 vCPUs (Intel Xeon).", "RPBE relaxation of a bulk crystal, in VASP, 4 runs (1 to 8 atoms): 6 to 1,514 s each on 16 vCPUs (AMD EPYC, Intel Xeon).", "RPBE bands of a bulk crystal, in VASP (8 atoms): 1,830 s on 32 vCPUs (AMD EPYC).", "PBEsol bands with spin–orbit coupling of a bulk crystal, in VASP (8 atoms): 4,928 s on 32 vCPUs (Intel Xeon).", "PBEsol relaxation of a film, in VASP, 2 runs (9 atoms): 129 to 276 s each on 16 vCPUs (AMD EPYC, Intel Xeon).", "r²SCAN relaxation of a film, in VASP, 2 runs (9 atoms): 657 to 879 s each on 16 vCPUs (AMD EPYC, Intel Xeon).", "r²SCAN single point of a film, in VASP, 3 runs (9 atoms): 329 to 687 s each on 16 vCPUs (AMD EPYC).", "r²SCAN bands of a film, in VASP (9 atoms): 12,080 s on 16 vCPUs (Intel Xeon).", "r²SCAN single point of a bulk crystal, in VASP, 2 runs (1 to 8 atoms): 20 to 2,388 s each on 16 vCPUs (AMD EPYC).", "PBEsol bands of a film, in VASP (9 atoms): 4,699 s on 16 vCPUs (Intel Xeon).", "PBEsol single point of a film, in VASP (9 atoms): 215 s on 16 vCPUs (AMD EPYC).", "PBEsol single point of a bulk crystal, in VASP, 2 runs (1 to 8 atoms): 5 to 1,086 s each on 16 vCPUs (AMD EPYC).", "RPBE bands of a film, in VASP (9 atoms): 9,508 s on 16 vCPUs (Intel Xeon).", "RPBE single point of a film, in VASP (9 atoms): 207 s on 16 vCPUs (Intel Xeon).", "RPBE single point of a bulk crystal, in VASP, 2 runs (1 to 8 atoms): 37 to 740 s each on 16 vCPUs (AMD EPYC, Intel Xeon).", "PBEsol bands with spin–orbit coupling of a film, in VASP (9 atoms): 8,329 s on 16 vCPUs (AMD EPYC)."]}